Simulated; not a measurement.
{"material": "amorphous SiO₂/largely crystalline HfO₂ with an oxide layer of 75% Nb and 25% Ac", "family": "dipole layers between amorphous silica and largely crystalline hafnia", "design": {"dopant": "Ac", "codopant": "Nb", "share": 75}, "added_cations_1e14_per_cm2": {"Ac": 1.81, "Nb": 5.44}, "method": "Learned potentials made this structure. NEP89 quenched the two films, and PET-MAD relaxed them, and then, with every mass set to 25 u, melted the middle of the stack at 5000 K, held it at 3200 K for 4.5 ps, cooled it to 1400 K in 9 ps and then to 100 K, and relaxed it. r²SCAN at 500 eV (PAW, Γ point, dipole correction) then relaxed it for up to 12 steps, towards 0.12 eV/Å. Atoms tagged 0 stayed where the potentials put them, and those tagged 2 moved as one body. The undoped stacks' and crystalline oxides' values were calculated beforehand in the DFT code, with the same PAW files. A threshold shift is the vacuum step of a blank, which is the same stack with a layer of HfO₂, less this stack's.", "check_against_measurements": "This method missed its check: for six elements, differences between mean shifts were 0.32 V off, where 0.25 was allowed and predicting no change gives 0.44. That supports a large change's direction, and not its size. The other quantities are unchecked. No measured shift was compared for Ac. No measured shift was compared for Nb.", "limits": "There is no silicon channel, gate metal or fixed charge, and the layer was put at the interface by hand. The potentials have no explicit long-range electrostatics. PET-MAD's energies favour large dipoles more than r²SCAN's do, so it probably exaggerates differences between layers. The slab's free faces can set its gap. The melt's height is fixed by an assumed volume for each oxide, which the added thickness mostly repeats.", "note": "This is one small glass. Its step scatters from glass to glass by 0.6 to 1.2 V, depending on the layer, so only the mean of many is a prediction. A state's shares are as the DFT code divides it among the atoms, and another division would give other shares.", "zero_of_the_shifts": "The blank only adds HfO₂ to HfO₂, which should shift nothing, yet its vacuum step lies 0.26 ± 0.05 V from that of the stack with no layer, for an unknown cause. So the zero of these shifts is unsure by about that much, and those from the blank were mostly more negative than the measured ones. This layer's mean shift is negative from the blank and positive from the stack with no layer, so the calculation doesn't show which way it moves a threshold.", "threshold_shift_of_all_cells_V": {"mean": -0.181, "standard_error": 0.074, "cells": 128, "mean_from_the_stack_with_no_layer": 0.084}, "r2SCAN": {"vacuum_step_hafnia_less_silica_eV": -0.741, "slab_gap_eV": 3.75, "highest_filled_state_shares": {"O": 0.95, "Si": 0.0, "Hf": 0.02, "Nb": 0.02, "Ac": 0.02}, "lowest_empty_state_shares": {"O": 0.32, "Si": 0.01, "Hf": 0.02, "Nb": 0.64, "Ac": 0.0}, "threshold_shift_V": -1.183, "largest_force_left_eV_per_angstrom": 0.111, "dopants": {"Ac": {"effective_coordination_number": 5.81, "oxygen_bond_angstrom": 2.507, "share_of_its_oxygens_on_Si": 0.08, "share_of_its_oxygens_on_Hf": 0.42}, "Nb": {"effective_coordination_number": 4.61, "oxygen_bond_angstrom": 1.918, "share_of_its_oxygens_on_Si": 0.08, "share_of_its_oxygens_on_Hf": 0.48}}, "Si_O_Si_bridges": 47, "oxygens_on_one_Si": 2, "O_O_bonds": 0}, "structure_from_the_learned_potentials": {"cell_angstrom": [10.5, 10.5, 30.0], "elements": "O O O O O Si O Si O O O O Si O Si O Si O Si O O O O Si O Si Si Si O Si O O O Si O Si Si O Si Si O O Si O O Si O Si O O O O O O O Si Si O O O O Si O O O O O O Si O O Si O O O O Hf O Hf Hf Hf Hf O O O O O O O Hf O O O O O O Hf O Hf Hf O O O O O O Hf O O O O Hf O Hf O O O Hf O Hf O O O O Hf O O O O O Hf Hf Hf O O Hf Hf O O Hf O Hf Hf Hf O Nb O O O O O O Ac Nb O O Nb O O Nb O O O Ac O O O Nb Nb O", "tags": "11101000101010011001111111101001000111111101001000110011101000000100001011211122222121222121112122121111212211212121222222112212221211111211211211111111111111111111111111", "positions_angstrom": [[4.106, 1.904, 10.307], [2.558, 7.853, 10.114], [5.635, 5.988, 11.478], [7.817, 4.798, 8.082], [10.374, 4.166, 12.264], [1.522, 1.25, 6.331], [5.402, 3.393, 7.825], [4.64, 0.647, 6.462], [5.996, 10.256, 13.005], [2.52, 8.545, 5.511], [3.973, 4.772, 9.847], [1.077, 5.396, 6.812], [4.467, 0.498, 9.548], [9.558, 6.74, 8.043], [8.636, 4.002, 6.926], [9.519, 0.931, 9.375], [2.851, 7.879, 11.706], [3.071, 0.876, 6.217], [10.462, 2.067, 8.685], [4.753, 6.928, 14.758], [3.929, 8.926, 12.322], [7.54, 6.738, 9.787], [3.825, 1.138, 12.769], [9.587, 5.445, 11.666], [10.123, 1.531, 11.872], [10.47, 8.408, 12.283], [4.406, 10.216, 13.254], [1.106, 8.886, 6.228], [10.33, 6.863, 11.808], [4.436, 5.568, 5.83], [0.708, 10.421, 5.768], [0.578, 2.943, 9.896], [4.964, 9.688, 5.829], [10.241, 6.297, 6.624], [1.336, 2.779, 5.726], [6.628, 9.812, 11.586], [4.258, 5.2, 11.384], [7.944, 0.177, 11.319], [3.572, 2.373, 11.781], [9.473, 0.388, 10.911], [3.183, 6.29, 12.037], [9.517, 5.072, 10.095], [2.011, 4.146, 6.358], [10.277, 9.475, 11.068], [1.316, 8.785, 7.855], [4.153, 4.334, 8.31], [2.014, 2.701, 11.973], [5.995, 3.208, 6.301], [0.04, 7.7, 5.846], [4.352, 5.691, 7.451], [1.583, 8.324, 12.647], [9.595, 8.849, 13.528], [7.597, 3.036, 6.195], [9.241, 5.176, 5.956], [3.055, 10.208, 9.423], [0.494, 2.85, 11.508], [7.055, 6.697, 11.334], [9.753, 3.099, 7.667], [6.981, 8.242, 11.754], [5.626, 4.54, 5.436], [3.855, 8.33, 7.75], [4.02, 8.399, 6.12], [4.667, 7.1, 5.384], [5.421, 1.825, 5.697], [1.115, 1.322, 7.876], [5.572, 10.151, 10.387], [2.792, 3.655, 7.711], [5.012, 0.698, 8.047], [2.661, 8.774, 8.772], [3.067, 4.83, 5.316], [4.29, 3.79, 12.192], [8.626, 5.834, 9.012], [5.797, 8.106, 20.861], [5.861, 2.814, 20.644], [2.273, 1.887, 24.683], [0.466, 8.005, 15.806], [4.043, 9.159, 20.562], [9.354, 8.122, 20.489], [7.523, 8.285, 24.256], [2.271, 5.698, 23.16], [0.522, 8.286, 24.258], [0.523, 3.034, 24.258], [7.523, 6.812, 22.868], [9.306, 0.126, 21.02], [0.522, 9.536, 22.673], [9.177, 5.718, 17.083], [0.523, 1.563, 22.868], [5.774, 7.14, 24.682], [0.523, 4.286, 22.675], [5.775, 6.589, 19.395], [9.27, 9.579, 24.629], [0.513, 5.262, 18.915], [2.239, 5.409, 20.959], [0.803, 7.912, 18.727], [9.272, 1.887, 24.682], [9.677, 3.198, 16.876], [4.023, 8.285, 24.259], [7.522, 1.562, 22.868], [5.784, 1.273, 19.241], [5.772, 5.698, 23.16], [7.44, 5.164, 18.958], [2.24, 2.897, 20.78], [5.823, 5.368, 21.045], [9.28, 8.728, 17.412], [2.272, 7.138, 24.684], [7.392, 7.767, 18.973], [5.772, 0.449, 23.157], [9.272, 7.138, 24.683], [7.529, 0.13, 19.101], [2.256, 8.1, 20.778], [4.02, 4.284, 22.677], [0.574, 9.198, 20.562], [7.522, 9.536, 22.672], [2.348, 6.533, 19.226], [4.02, 9.535, 22.675], [2.342, 0.526, 17.327], [2.27, 9.58, 24.632], [2.272, 0.45, 23.158], [0.523, 6.813, 22.869], [9.272, 0.45, 23.157], [5.772, 1.889, 24.683], [5.772, 4.33, 24.634], [5.483, 9.012, 16.873], [9.264, 5.303, 21.035], [7.522, 3.034, 24.258], [4.023, 1.562, 22.869], [0.969, 4.908, 15.216], [4.022, 6.811, 22.872], [7.52, 4.285, 22.675], [2.269, 4.329, 24.635], [7.579, 4.016, 20.623], [9.273, 5.699, 23.159], [7.535, 9.184, 20.538], [9.186, 2.77, 20.825], [0.434, 2.506, 19.13], [2.166, 1.465, 19.221], [4.028, 3.849, 20.645], [9.272, 4.328, 24.631], [2.275, 0.181, 20.856], [9.25, 1.336, 19.393], [5.773, 9.58, 24.631], [0.441, 4.047, 20.585], [9.297, 7.124, 18.577], [4.022, 3.034, 24.259], [2.724, 8.699, 16.712], [4.068, 10.327, 16.742], [2.087, 3.158, 17.145], [5.734, 0.152, 20.989], [4.001, 2.468, 19.03], [7.646, 2.643, 18.718], [4.114, 5.104, 19.102], [2.366, 5.825, 17.214], [2.281, 6.939, 14.972], [8.106, 4.121, 17.33], [7.796, 10.392, 15.322], [5.692, 6.164, 17.289], [0.791, 4.419, 16.936], [6.76, 3.905, 16.185], [5.127, 1.353, 17.043], [0.908, 9.367, 17.096], [0.394, 10.478, 18.928], [4.053, 7.647, 19.11], [7.706, 7.583, 15.343], [4.358, 3.949, 16.97], [10.477, 10.472, 15.964], [4.008, 10.118, 14.805], [4.252, 10.349, 18.924], [8.978, 9.16, 15.388], [5.974, 7.454, 15.988], [8.081, 5.761, 12.2]]}, "structure_after_r2SCAN": {"cell_angstrom": [10.5, 10.5, 30.0], "elements": "O O O O O Si O Si O O O O Si O Si O Si O Si O O O O Si O Si Si Si O Si O O O Si O Si Si O Si Si O O Si O O Si O Si O O O O O O O Si Si O O O O Si O O O O O O Si O O Si O O O O Hf O Hf Hf Hf Hf O O O O O O O Hf O O O O O O Hf O Hf Hf O O O O O O Hf O O O O Hf O Hf O O O Hf O Hf O O O O Hf O O O O O Hf Hf Hf O O Hf Hf O O Hf O Hf Hf Hf O Nb O O O O O O Ac Nb O O Nb O O Nb O O O Ac O O O Nb Nb O", "tags": "11101000101010011001111111101001000111111101001000110011101000000100001011211122222121222121112122121111212211212121222222112212221211111211211211111111111111111111111111", "positions_angstrom": [[4.199, 1.769, 10.439], [2.582, 7.801, 10.076], [5.747, 5.78, 11.417], [7.817, 4.798, 8.082], [10.402, 4.09, 12.232], [1.522, 1.25, 6.331], [5.402, 3.393, 7.825], [4.64, 0.647, 6.462], [6.024, 10.294, 12.9], [2.52, 8.545, 5.511], [3.987, 4.664, 9.865], [1.077, 5.396, 6.812], [4.513, 0.429, 9.555], [9.558, 6.74, 8.043], [8.636, 4.002, 6.926], [9.56, 0.884, 9.361], [2.907, 7.817, 11.666], [3.071, 0.876, 6.217], [10.462, 2.067, 8.685], [5.068, 5.834, 14.493], [4.014, 8.888, 12.162], [7.583, 6.76, 9.807], [3.811, 1.056, 12.953], [9.645, 5.379, 11.622], [10.14, 1.434, 11.853], [10.582, 8.276, 12.256], [4.458, 10.081, 13.219], [1.106, 8.886, 6.228], [10.469, 6.752, 11.692], [4.436, 5.568, 5.83], [0.708, 10.421, 5.768], [0.59, 2.91, 9.906], [4.964, 9.688, 5.829], [10.241, 6.297, 6.624], [1.336, 2.779, 5.726], [6.654, 9.722, 11.531], [4.326, 5.085, 11.389], [8.014, -0.004, 11.248], [3.592, 2.244, 11.878], [9.539, 0.275, 10.878], [3.284, 6.227, 11.989], [9.494, 5.002, 10.059], [2.011, 4.146, 6.358], [10.373, 9.384, 11.062], [1.316, 8.785, 7.855], [4.153, 4.334, 8.31], [2.029, 2.567, 11.975], [5.995, 3.208, 6.301], [0.04, 7.7, 5.846], [4.352, 5.691, 7.451], [1.677, 8.23, 12.633], [9.623, 8.578, 13.476], [7.597, 3.036, 6.195], [9.241, 5.176, 5.956], [3.068, 10.195, 9.43], [0.511, 2.755, 11.514], [7.095, 6.628, 11.35], [9.753, 3.099, 7.667], [6.887, 8.145, 11.808], [5.626, 4.54, 5.436], [3.855, 8.33, 7.75], [4.02, 8.399, 6.12], [4.667, 7.1, 5.384], [5.421, 1.825, 5.697], [1.115, 1.322, 7.876], [5.652, 10.034, 10.278], [2.792, 3.655, 7.711], [5.012, 0.698, 8.047], [2.661, 8.774, 8.772], [3.067, 4.83, 5.316], [4.262, 3.705, 12.257], [8.626, 5.834, 9.012], [6.136, 6.728, 20.663], [6.191, 1.46, 20.433], [2.61, 0.454, 24.498], [0.716, 7.136, 15.426], [4.38, 7.791, 20.374], [9.693, 6.746, 20.273], [7.86, 6.852, 24.071], [2.608, 4.266, 22.976], [0.86, 6.853, 24.074], [0.86, 1.602, 24.073], [7.86, 5.379, 22.683], [9.634, -1.26, 20.834], [0.859, 8.104, 22.489], [9.382, 4.506, 16.909], [0.86, 0.131, 22.683], [6.111, 5.707, 24.497], [0.86, 2.854, 22.49], [6.11, 5.258, 19.179], [9.608, 8.146, 24.444], [0.893, 3.935, 18.679], [2.588, 4.025, 20.739], [1.169, 6.635, 18.443], [9.609, 0.454, 24.497], [10.034, 2.005, 16.65], [4.36, 6.852, 24.074], [7.859, 0.129, 22.683], [6.115, -0.039, 19.06], [6.109, 4.266, 22.975], [7.667, 3.799, 18.761], [2.574, 1.516, 20.69], [6.134, 3.997, 20.849], [9.625, 7.578, 17.275], [2.609, 5.705, 24.499], [7.718, 6.475, 18.741], [6.109, -0.984, 22.972], [9.61, 5.705, 24.498], [7.858, -1.166, 18.949], [2.583, 6.696, 20.564], [4.358, 2.852, 22.492], [0.908, 7.806, 20.397], [7.859, 8.103, 22.487], [2.691, 5.21, 18.99], [4.358, 8.102, 22.49], [2.588, -0.621, 17.199], [2.607, 8.147, 24.447], [2.609, -0.983, 22.974], [0.86, 5.38, 22.684], [9.61, -0.983, 22.972], [6.11, 0.456, 24.498], [6.109, 2.898, 24.449], [5.657, 7.846, 16.589], [9.602, 3.911, 20.831], [7.86, 1.601, 24.074], [4.36, 0.13, 22.684], [1.078, 3.905, 14.978], [4.359, 5.378, 22.687], [7.857, 2.853, 22.49], [2.607, 2.897, 24.45], [7.924, 2.655, 20.417], [9.61, 4.266, 22.974], [7.863, 7.845, 20.342], [9.552, 1.395, 20.635], [0.838, 1.187, 18.908], [2.542, 0.086, 19.201], [4.349, 2.551, 20.432], [9.609, 2.895, 24.446], [2.622, -1.242, 20.774], [9.622, 0.004, 19.205], [6.11, 8.147, 24.446], [0.798, 2.698, 20.366], [9.641, 5.906, 18.322], [4.36, 1.601, 24.074], [3.011, 7.608, 16.416], [4.305, 9.221, 16.603], [2.439, 1.967, 16.489], [6.059, -1.245, 20.793], [4.259, 1.212, 18.854], [8.062, 1.339, 18.525], [4.432, 3.832, 18.879], [2.703, 4.617, 16.938], [2.511, 5.834, 14.739], [8.425, 2.829, 17.124], [7.913, 9.513, 15.638], [6.038, 4.962, 17.032], [1.132, 3.199, 16.632], [7.103, 2.608, 15.954], [5.512, 0.125, 16.998], [1.187, 8.243, 16.911], [0.787, 9.158, 18.852], [4.393, 6.363, 18.876], [7.986, 6.716, 15.165], [4.699, 2.692, 16.713], [10.648, 9.543, 16.094], [4.156, 9.647, 14.721], [4.46, 9.111, 18.793], [9.138, 8.354, 15.387], [6.266, 6.302, 15.765], [8.17, 5.745, 12.197]]}, "run_times": ["melt and quench of 2 cells with the learned potential PET-MAD, 64 runs (170 atoms): 3,037 to 6,193 s each on 4 vCPUs (AMD EPYC, Intel Xeon).", "r²SCAN relaxation, 128 runs (170 atoms): 350 to 2,711 s each on 16 vCPUs (AMD EPYC, Intel Xeon).", "HSE06 single point, 4 runs (170 atoms): 1,071 to 3,193 s each on 16 vCPUs (AMD EPYC, Intel Xeon)."]}